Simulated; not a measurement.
{"formula": "Ca2LuRuO6", "space_group": "P2_1/c", "property": "dielectric response", "method": {"name": "r²SCAN finite displacements for the vibrations and the Born charges, by forces and Berry phases, and HSE06 perturbation theory for the electronic permittivity, at 0 K, in its magnetic order", "program": "dft", "known_error": "In our tests of this method on magnetic insulators in which HSE06 gave a value, most of them with a U, the electronic permittivity was typically 5% from the measured one (12 crystals, whose mean errors reached 10%), and the static one typically 7% (15, many measured at room temperature, whose mean errors reached 21%), but no tested crystal had a moment on a 4d or 5d metal."}, "notes": ["Perturbation theory here doesn't take r²SCAN with spin, so the electronic permittivity is HSE06's, on the same structure.", "The indices and the reflectance, at normal incidence, hold well below the gap and above the vibrations, and the polarisability is by Clausius and Mossotti's relation. A single permittivity is a mean over directions, and the single index and the reflectance follow from the mean electronic permittivity. The principal indices are listed lowest first, and the birefringence is their spread.", "Tensors have x along a and y in the plane of a and b, and a Born tensor is that of the atom at its site's listed position, with a row for each direction of the field. An element's sites are numbered in the structure's order.", "The listed frequencies are harmonic, at Γ and transverse, with each degenerate set given once. Stability away from Γ wasn't calculated.", "The remaining notes are on the crystal's structure and ground state.", "r²SCAN can choose the wrong magnetic order, or give one to a crystal that really has none."], "caution": "Some of these results are doubtful; see the notes after them.", "structure": {"cell": {"a": 5.507, "b": 5.71, "c": 9.599, "beta": 124.59}, "sites": [["Ca", "4e", 0.2649, 0.056, 0.7494], ["Lu", "2a", 0, 0, 0], ["Ru", "2d", 0.5, 0, 0.5], ["O", "4e", 0.1609, 0.0386, 0.2651], ["O", "4e", 0.2659, 0.6888, 0.0523], ["O", "4e", 0.3746, 0.2156, 0.0578]], "relaxed_in": "r²SCAN", "starting_structure": "a calculated one from the Open Quantum Materials Database"}, "values": {"static_permittivity": 22.4, "electronic_permittivity": 4.95, "ionic_permittivity": 17.4, "refractive_index": 2.22, "principal_refractive_indices": [2.201, 2.231, 2.24], "birefringence": 0.038, "reflectance_below_the_gap": 0.144, "electronic_polarisability_Å3_per_formula_unit": 16.9, "static_permittivity_tensor": [[20.8, 0, 0.3], [0, 20.9, 0], [0.3, 0, 25.3]], "electronic_permittivity_tensor": [[4.89, 0, -0.06], [0, 5.02, 0], [-0.06, 0, 4.93]], "born_charges_e": [{"site": "Ca", "mean": 2.44, "tensor": [[2.48, -0.12, -0.17], [-0.23, 2.46, 0.1], [0.09, 0.26, 2.39]]}, {"site": "Lu", "mean": 4.92, "tensor": [[4.82, -0.64, 0.92], [0.55, 5.1, 0.04], [-0.79, 0.33, 4.83]]}, {"site": "Ru", "mean": 6.27, "tensor": [[6.26, -0.39, -0.51], [0.13, 6.36, -0.08], [0.25, -0.12, 6.19]]}, {"site": "O1", "mean": -2.67, "tensor": [[-1.92, 0, -0.5], [-0.15, -1.62, 0.21], [-0.43, 0.18, -4.46]]}, {"site": "O2", "mean": -2.68, "tensor": [[-3.37, 1.42, 0.24], [1.38, -2.96, -0.14], [0.33, -0.12, -1.71]]}, {"site": "O3", "mean": -2.69, "tensor": [[-2.73, -1.36, 0.22], [-1.43, -3.62, 0.41], [0.28, 0.45, -1.74]]}], "infrared_active_frequencies_cm-1": [89, 96, 114, 130, 137, 157, 162, 182, 184, 193, 197, 203, 224, 239, 258, 277, 296, 303, 313, 344, 356, 364, 375, 391, 417, 421, 440, 512, 520, 531, 543, 548, 560], "permittivity_that_each_adds": [0.03, 0.58, 0.11, 0.17, 1.47, 0.53, 0.0, 0.48, 1.34, 2.26, 0.02, 2.53, 0.16, 0.92, 0.07, 0.05, 0.12, 0.03, 0.04, 0.04, 1.1, 0.33, 0.95, 1.11, 0.18, 0.04, 0.03, 0.37, 0.97, 0.7, 0.06, 0.62, 0.0], "other_optical_frequencies_cm-1": [150, 155, 164, 185, 188, 216, 219, 246, 253, 261, 307, 314, 364, 378, 421, 425, 428, 456, 568, 576, 584, 684, 724, 742], "highest_polar_longitudinal_frequency_cm-1": 745}, "ground_state": {"method": "r²SCAN", "program": "dft", "energy_above_hull_meV_per_atom": 0, "magnetic_order": "antiferromagnetic"}, "notes_on_the_results": {"notes": ["Of the 17.4 that the ions add to the mean permittivity, 2.53 comes from the vibration at 203 cm⁻¹ (kinetic energy 40% O, 40% Ca and 15% Ru), 2.26 from that at 193 cm⁻¹ (39% Lu, 26% O, 25% Ru and 10% Ca) and 1.47 from that at 137 cm⁻¹ (31% O, 31% Ca, 25% Ru and 13% Lu). The lowest vibration that adds 0.1 or more is at 96 cm⁻¹ (71% Lu, 13% O and 12% Ru), and adds 0.58. The polar vibrations' mean frequency, weighted by what each adds and taken over inverse squares, is 204 cm⁻¹.", "The lowest optical vibration's kinetic energy is 62% Lu, 15% O and 14% Ru, and the highest one's 100% O.", "Where the gap without exact exchange is narrow or closed, as it is here, HSE06's electronic permittivity can be far off.", "The structure's symmetry forbids piezoelectricity.", "For comparison, the crystal was relaxed again and calculated wholly in PBEsol, with a U of 3.5 eV on Ru. Its volume there is 1.3% smaller. Its gap on the k-mesh is then 1.21 eV. That gives a mean electronic permittivity of 6.40 and a static one of 23.8, with the lowest vibration at 86 cm⁻¹. That relaxation, and any run in PBEsol with phonons or Berry phases, count in this record's times, but not in its values.", "The remaining notes are on the crystal's structure and ground state.", "Learned potentials relaxed some other structures of this formula and put them higher, and DFT didn't calculate them, so one may still be lower.", "Without a U, the gap in r²SCAN of a compound with moments on an open d shell can be several times too narrow.", "The ground state leaves out spin–orbit coupling, which is strong on Ru, and can change or remove the moments, and with them the order and any gap."]}, "run_times": {"this_property": ["r²SCAN finite-difference Γ-point phonons with their ground state (20 atoms, 96 k-points, spin-polarised): 16 min on 16 vCPUs (AMD EPYC).", "r²SCAN single point with Berry-phase polarisation, 31 runs (20 atoms, 245 k-points, spin-polarised): 36 to 84 s each on 16 vCPUs (AMD EPYC), summing to 34 min.", "HSE06 single point (20 atoms, 36 k-points, spin-polarised): 53 s on 16 vCPUs (AMD EPYC).", "HSE06 DFPT permittivity and Born charges with their ground state (20 atoms, 36 k-points, further k-points of its own for the field's response, spin-polarised): 14 min on 32 vCPUs (AMD EPYC).", "PBEsol+U single point (20 atoms, 36 k-points, spin-polarised): 24 s on 4 vCPUs (AMD EPYC).", "PBEsol+U single point (20 atoms, 150 k-points, spin-polarised): 21 s on 16 vCPUs (AMD EPYC).", "PBEsol+U relaxation (20 atoms, 36 k-points, spin-polarised, 5 steps): 8 s on 16 vCPUs (AMD EPYC).", "PBEsol+U single point with band energies, 2 runs (20 atoms, 150 k-points, spin-polarised): 34 s (bands at 84 k-points) and 50 s (bands at 147 k-points) on 16 vCPUs (AMD EPYC).", "PBEsol+U DFPT Γ-point phonons, permittivity and Born charges with their ground state (20 atoms, 96 k-points, further k-points of its own for the field's response, spin-polarised): 7.2 min on 16 vCPUs (AMD EPYC).", "Together these used 24 vCPU-hours."]}}